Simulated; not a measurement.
{"formula": "SrH2Br4", "space_group": "I-42d", "property": "relaxed structure and formation energy", "method": {"name": "r²SCAN+rVV10", "program": "dft"}, "notes": ["A learned potential took the relaxation's first steps, and DFT finished it. No distortion of lower symmetry was looked for, except any that an order of spins or orbitals brings, so the crystal may be unstable against one.", "The hull is built from a list of measured and predicted phases of these elements, in the same method. Most of those were relaxed by a learned potential and then loosely by DFT, which in a few left the potential's cell as it was.", "The formation energy leaves out zero-point energy, which matters with so much hydrogen.", "The formation energy is relative to fcc Sr (ferromagnetic in r²SCAN+rVV10, unlike the real metal; the moments lower that metal by about 8 meV per Sr atom), H₂ molecules and solid Br₂.", "Our list of phases has no other structure of this formula, so none was compared.", "The gap of a halide in r²SCAN+rVV10 is typically 25 to 35% too narrow, by our tests."], "values": {"formation_energy_eV_per_atom": -1.14, "energy_above_hull_meV_per_atom": 50, "cohesive_energy_eV_per_atom": 2.93, "band_gap_eV": 4.6, "gap_is_direct": true, "least_direct_gap_eV": 4.6, "density_g_per_cm3": 3.85, "volume_Å3_per_atom": 25.24, "magnetic_order": "none", "dimensions_of_bonding": 3, "is_polar": false, "nearest_neighbours_Å": {"H–Br": 1.7, "Sr–Br": 3.07}, "neighbours": {"Sr": "8 Br (4 at 3.07 and 4 at 3.37 Å) [SrBr₈ triangular dodecahedron]", "H": "2 Br at 1.70 Å (179° apart)", "Br": "1 H at 1.70 Å and 2 Sr at 3.07 and 3.37 Å (Sr–Br–Sr 105°)"}, "lowest_mixture_of_other_formulas": [{"formula": "HBr", "space_group": "Cmc2_1", "share_of_atoms": 0.571, "formation_energy_eV_per_atom": -0.264, "structure_is_from": "the Materials Project"}, {"formula": "SrBr2", "space_group": "P4/n", "share_of_atoms": 0.429, "formation_energy_eV_per_atom": -2.424, "structure_is_from": "the Materials Project"}], "energy_above_that_mixture_meV_per_atom": 50}, "structure": {"cell": {"a": 9.418, "c": 7.97}, "sites": [["Sr", "4a", 0, 0, 0], ["H", "8d", 0.306, 0.25, 0.125], ["Br", "16e", 0.0709, 0.6926, 0.9037]], "relaxed_in": "r²SCAN+rVV10", "before_relaxation": {"source": "a calculated one from the Alexandria database", "space_group": "I-42d", "cell": {"a": 9.521, "c": 8.598}, "sites": [["Sr", "4a", 0, 0, 0], ["H", "8d", 0.3062, 0.25, 0.125], ["Br", "16e", 0.0735, 0.6922, 0.9148]]}}, "notes_on_the_results": {"notes": ["Through its 8 Br, Sr shares edges with 4 Sr.", "No moments survive from a start with parallel spins.", "The band gap is direct, at Γ."], "on_the_method": {"known_error": "On compounds with a large volume per atom in our tests, it missed measured formation enthalpies by 0.06 eV per atom and volumes by 1.7% on average. Its competing phases and elements may have used any of our builds. Put on one zero, their energies agreed within 0.13 meV per atom in nine of ten, but about one magnetic run in fifty ended in another state."}}, "run_times": {"relaxation_and_ground_state": ["The learned potential PET-MAD, first guess at the structure, which DFT may not use (14 atoms): 13 s on 4 vCPUs (Intel Xeon).", "r²SCAN+rVV10 single point, 2 runs (14 atoms): 8 s (3×3×3 k-mesh, spin-polarised) and 16 s (5×5×5 k-mesh) on 4 vCPUs (Intel Xeon).", "r²SCAN+rVV10 relaxation (14 atoms, 3×3×3 k-mesh, 7 steps): 17 s on 4 vCPUs (Intel Xeon).", "r²SCAN+rVV10 single point with band energies (14 atoms, 3×3×3 k-mesh, bands at 36 k-points): 6 s on 16 vCPUs (Intel Xeon).", "r²SCAN+rVV10 single point with band energies (14 atoms, 3×3×3 k-mesh, bands at 3 k-points): 9 s on 4 vCPUs (Intel Xeon).", "Together these used 5.8 vCPU-minutes."]}}